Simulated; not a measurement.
{"material": "amorphous Ta₀.₉Al₀.₁O₂.₄ on SiGe", "family": "amorphous insulators on silicon, germanium and other cubic channels", "design": {"channel": "SiGe", "host": "Ta", "guest": "Al", "share": 0.1, "nitrogen": 0}, "what": "one periodic stack of amorphous Ta₀.₉Al₀.₁O₂.₄ and SiGe(001), with two interfaces", "formula": "Al3Ta31Ge44O98Si44", "method": "A stack is periodic, with two abrupt interfaces on SiGe(001), and has no native oxide, interlayer, hydrogen or fixed charge. The insulator has just enough extra anions to take the electrons of the faces' cut bonds. The channel is an unstrained, ordered cell of eight atoms, and not a random alloy. The insulator was melted and quenched between the faces by the learned potential PET-MAD, with every mass set to 25 u, under restraints that keep the channel whole, its back bonds free of anions, the anions apart and the film unpolarised. Then r²SCAN relaxed it for up to about eight steps at one k-point, with the channel's inner planes held, and lined up the two sides by the potentials at their atoms. The insulator's edges are medians over 6 cells of the glass alone, which PET-MAD quenched and r²SCAN relaxed. They are from PBE0 with 1/ε∞ of exact exchange, in one snapshot of PET-MAD's zero-point and 300 K vibrations. The channel's edges are HSE06's at r²SCAN's lattice, with the valence edge raised as spin–orbit coupling raises r²SCAN's. The code is our DFT code, but for the channel's lattice and spin–orbit shift and the glass's ε∞, which are VASP's.", "check_against_measurements": {"summary": "This method failed its check, against internal photoemission from one group on 12 channels and photoemission from seven groups on silicon. Between channels, a change in the insulator's conduction edge over the channel's valence edge was 0.68 eV off (root mean square), where 0.5 was allowed and predicting no change gives 0.70. A change of insulator was 0.69 eV off for electrons, against 0.64, and 0.87 for holes, against 0.92. Without silica, both were about twice as far off as predicting no change. Against internal photoemission, the conduction edges of insulators other than silica lay 0.5 eV too low on silicon, on average, and 0.5 eV too high on germanium. Barriers for holes were 0.7 eV too high on average, and Al₂O₃'s and HfO₂'s on silicon 0.9 to 2.3 eV too high. Nine of the alloy channels weren't compared, SiGe among them. The channel's gap, which the barrier for electrons subtracts, is unchecked, as are the density, the permittivity and the bonds.", "properties": {}}, "caveats": ["The potential feels no long-range field, and it sets where the ions near the interface end up, and so the interface's dipole. Melting eight pairs again in r²SCAN moved their mean barriers by up to 0.7 eV, and the standard errors leave that out.", "A stack has a gap if r²SCAN gives it over 0.3 eV at its one k-point. The others are averaged in, and the mean is unsound if they are the majority.", "By our own rule, a cell is partly crystallised if its cations' strongest Bragg peak is over half a perfect crystal's. Glassy ones have 0.15 to 0.4 of it, and some lie between.", "The hybrid's gaps of these glasses can miss those of real films by about 2 eV either way. Silica's is 9.9 eV against a measured 8.9 (Afanas'ev and Stesmans, 2000)."], "this_stack": {"electron_barrier_ev": 1.445, "hole_barrier_ev": 3.423, "r2scan_gap_at_one_k_point_ev": 1.193}, "mean_of_all_stacks": {"electron_barrier_ev": 0.949, "hole_barrier_ev": 3.917, "percent_with_a_gap": 90.0}, "partly_crystallised": false, "strongest_bragg_peak_of_the_cations": 0.195, "mean_atom_of_the_channel_faces": {"bonds_to_insulator_anions": 2.062, "bonds_to_insulator_cations": 0.0, "bonds_along_the_face": 0.0, "share_with_under_four_bonds": 0.0}, "largest_force_left_ev_angstrom": 0.802, "quench_ps": 13.8, "structure_from_learned_potential": {"lattice_angstrom": [[11.106, 0.0, 0.0], [0.0, 11.106, 0.0], [0.0, 0.0, 31.932]], "sites_fractional": [["Si", 0.9848, 0.9794, 0.4384], ["Ge", 0.2657, 0.2635, 0.4356], ["Si", 0.0337, 0.5147, 0.4341], ["Ge", 0.2279, 0.7379, 0.4351], ["Si", 0.544, 0.0266, 0.4316], ["Ge", 0.7413, 0.2497, 0.43], ["Si", 0.4682, 0.478, 0.4361], ["Ge", 0.767, 0.777, 0.4298], ["Si", 0.1301, 0.3779, 0.3897], ["Ge", 0.3834, 0.1216, 0.3937], ["Si", 0.1164, 0.8775, 0.3919], ["Ge", 0.3786, 0.6265, 0.3925], ["Si", 0.6125, 0.3824, 0.3911], ["Ge", 0.8914, 0.1284, 0.393], ["Si", 0.6287, 0.884, 0.386], ["Ge", 0.884, 0.6198, 0.3933], ["Si", 0.0076, 0.2525, 0.3481], ["Ge", 0.2478, 0.0009, 0.3499], ["Si", 0.0017, 0.749, 0.3481], ["Ge", 0.2514, 0.5052, 0.3471], ["Si", 0.5014, 0.249, 0.348], ["Ge", 0.7573, 0.0102, 0.3466], ["Si", 0.5033, 0.7508, 0.3483], ["Ge", 0.7463, 0.5029, 0.3493], ["Si", 0.1223, 0.125, 0.3043], ["Ge", 0.3778, 0.375, 0.3043], ["Si", 0.1223, 0.625, 0.3043], ["Ge", 0.3778, 0.875, 0.3043], ["Si", 0.6223, 0.125, 0.3043], ["Ge", 0.8778, 0.375, 0.3043], ["Si", 0.6223, 0.625, 0.3043], ["Ge", 0.8778, 0.875, 0.3043], ["Si", 0.0027, 0.0, 0.2609], ["Ge", 0.2472, 0.25, 0.2609], ["Si", 0.0027, 0.5, 0.2609], ["Ge", 0.2472, 0.75, 0.2609], ["Si", 0.5027, 0.0, 0.2609], ["Ge", 0.7472, 0.25, 0.2609], ["Si", 0.5027, 0.5, 0.2609], ["Ge", 0.7472, 0.75, 0.2609], ["Si", 0.1223, 0.375, 0.2174], ["Ge", 0.3778, 0.125, 0.2174], ["Si", 0.1223, 0.875, 0.2174], ["Ge", 0.3778, 0.625, 0.2174], ["Si", 0.6223, 0.375, 0.2174], ["Ge", 0.8778, 0.125, 0.2174], ["Si", 0.6223, 0.875, 0.2174], ["Ge", 0.8778, 0.625, 0.2174], ["Si", 0.0027, 0.25, 0.1739], ["Ge", 0.2472, 0.0, 0.1739], ["Si", 0.0027, 0.75, 0.1739], ["Ge", 0.2472, 0.5, 0.1739], ["Si", 0.5027, 0.25, 0.1739], ["Ge", 0.7472, 0.0, 0.1739], ["Si", 0.5027, 0.75, 0.1739], ["Ge", 0.7472, 0.5, 0.1739], ["Si", 0.1223, 0.125, 0.1304], ["Ge", 0.3778, 0.375, 0.1304], ["Si", 0.1223, 0.625, 0.1304], ["Ge", 0.3778, 0.875, 0.1304], ["Si", 0.6223, 0.125, 0.1304], ["Ge", 0.8778, 0.375, 0.1304], ["Si", 0.6223, 0.625, 0.1304], ["Ge", 0.8778, 0.875, 0.1304], ["Si", 0.0044, 0.0027, 0.0871], ["Ge", 0.245, 0.2464, 0.0858], ["Si", 0.0022, 0.5015, 0.0849], ["Ge", 0.2425, 0.749, 0.0861], ["Si", 0.5042, 0.0022, 0.086], ["Ge", 0.7479, 0.2482, 0.086], ["Si", 0.4988, 0.502, 0.0894], ["Ge", 0.748, 0.7502, 0.0866], ["Si", 0.1146, 0.3667, 0.0421], ["Ge", 0.379, 0.1252, 0.0418], ["Si", 0.1198, 0.8785, 0.0426], ["Ge", 0.3756, 0.6217, 0.0455], ["Si", 0.6124, 0.3754, 0.0474], ["Ge", 0.8884, 0.1306, 0.0429], ["Si", 0.6161, 0.8681, 0.0431], ["Ge", 0.8801, 0.631, 0.0413], ["Si", 0.0101, 0.2412, 0.9926], ["Ge", 0.2798, 0.9677, 0.9998], ["Si", 0.9813, 0.7798, 0.9979], ["Ge", 0.2678, 0.4735, 0.0044], ["Si", 0.4768, 0.2766, 0.0015], ["Ge", 0.7698, 0.9813, 0.006], ["Si", 0.4929, 0.7389, 0.0001], ["Ge", 0.714, 0.5243, 0.0071], ["Ta", 0.9171, 0.0668, 0.7667], ["O", 0.2119, 0.2017, 0.4834], ["Ta", 0.8324, 0.3885, 0.9144], ["O", 0.4668, 0.7205, 0.9473], ["Ta", 0.6146, 0.4772, 0.7325], ["O", 0.9434, 0.3465, 0.8663], ["O", 0.7892, 0.6324, 0.8182], ["O", 0.783, 0.303, 0.4801], ["O", 0.7677, 0.4219, 0.7521], ["O", 0.0707, 0.8226, 0.6533], ["O", 0.4616, 0.5034, 0.8452], ["Ta", 0.125, 0.5003, 0.7414], ["O", 0.2329, 0.4451, 0.7002], ["Ta", 0.3408, 0.5397, 0.6683], ["O", 0.2496, 0.5342, 0.7831], ["O", 0.1224, 0.6213, 0.4499], ["O", 0.554, 0.0736, 0.714], ["O", 0.1082, 0.1537, 0.9703], ["Ta", 0.2355, 0.8528, 0.6476], ["O", 0.5357, 0.1773, 0.8699], ["O", 0.052, 0.729, 0.9571], ["Ta", 0.6928, 0.1489, 0.6909], ["O", 0.602, 0.7835, 0.6341], ["O", 0.2493, 0.6005, 0.5492], ["Ta", 0.5358, 0.806, 0.905], ["O", 0.4822, 0.2197, 0.5932], ["Al", 0.5476, 0.9121, 0.6636], ["O", 0.8792, 0.8758, 0.9788], ["O", 0.2489, 0.7971, 0.7919], ["O", 0.2064, 0.5306, 0.9564], ["O", 0.5886, 0.6996, 0.8622], ["O", 0.3969, 0.8675, 0.683], ["O", 0.9978, 0.4178, 0.7121], ["O", 0.5917, 0.5786, 0.7783], ["O", 0.6979, 0.8172, 0.9247], ["O", 0.022, 0.0141, 0.5638], ["O", 0.7308, 0.4895, 0.8808], ["O", 0.3737, 0.376, 0.4514], ["O", 0.5234, 0.9595, 0.4762], ["Ta", 0.202, 0.7467, 0.5416], ["O", 0.6785, 0.0167, 0.649], ["O", 0.3747, 0.4416, 0.6231], ["O", 0.4642, 0.3914, 0.7585], ["O", 0.6683, 0.5737, 0.5423], ["Ta", 0.6087, 0.1202, 0.9179], ["O", 0.8236, 0.2103, 0.797], ["O", 0.7115, 0.8566, 0.7934], ["O", 0.1513, 0.484, 0.8737], ["O", 0.7992, 0.8918, 0.5301], ["O", 0.6124, 0.0951, 0.7964], ["O", 0.9844, 0.4338, 0.4716], ["O", 0.6853, 0.5988, 0.6977], ["O", 0.0293, 0.7543, 0.5488], ["Ta", 0.7537, 0.497, 0.5824], ["O", 0.9526, 0.5282, 0.9204], ["O", 0.0369, 0.42, 0.7905], ["O", 0.6805, 0.7565, 0.4769], ["O", 0.0197, 0.2566, 0.5366], ["Ta", 0.0993, 0.6004, 0.9194], ["O", 0.1515, 0.7187, 0.8775], ["O", 0.8628, 0.7835, 0.6961], ["O", 0.5446, 0.2131, 0.962], ["O", 0.6134, 0.3088, 0.6993], ["O", 0.977, 0.0138, 0.9147], ["Ta", 0.9091, 0.3275, 0.7512], ["Al", 0.5994, 0.0997, 0.6052], ["Al", 0.5891, 0.6537, 0.5064], ["O", 0.6379, 0.3638, 0.8201], ["O", 0.9707, 0.7649, 0.7732], ["O", 0.6401, 0.1302, 0.4437], ["Ta", 0.1009, 0.3506, 0.8463], ["O", 0.251, 0.7977, 0.4866], ["O", 0.8067, 0.6029, 0.625], ["Ta", 0.6126, 0.9549, 0.7574], ["O", 0.232, 0.0245, 0.6453], ["O", 0.7867, 0.3324, 0.5646], ["O", 0.7399, 0.2453, 0.8951], ["O", 0.2414, 0.1384, 0.5676], ["O", 0.2004, 0.8525, 0.7137], ["O", 0.1765, 0.9818, 0.8631], ["O", 0.6628, 0.2229, 0.6344], ["O", 0.4974, 0.4827, 0.6839], ["Ta", 0.9234, 0.875, 0.5685], ["Ta", 0.0178, 0.8102, 0.714], ["O", 0.394, 0.8344, 0.8679], ["O", 0.8892, 0.8115, 0.8721], ["Ta", 0.3705, 0.4318, 0.8033], ["Ta", 0.1187, 0.1267, 0.5271], ["Ta", 0.2402, 0.8337, 0.8486], ["O", 0.0271, 0.1971, 0.7664], ["O", 0.5337, 0.7772, 0.5371], ["Ta", 0.6374, 0.5524, 0.8373], ["O", 0.0062, 0.9739, 0.7278], ["O", 0.843, 0.8346, 0.6154], ["Ta", 0.8242, 0.9268, 0.9098], ["O", 0.3765, 0.3697, 0.9834], ["O", 0.2532, 0.8467, 0.5864], ["O", 0.389, 0.8533, 0.0013], ["O", 0.2508, 0.9857, 0.9445], ["O", 0.457, 0.8927, 0.7705], ["O", 0.6111, 0.6409, 0.9966], ["O", 0.6278, 0.8498, 0.7092], ["Ta", 0.8965, 0.3651, 0.5193], ["O", 0.467, 0.0112, 0.6239], ["O", 0.0475, 0.0281, 0.4808], ["O", 0.2814, 0.6806, 0.645], ["Ta", 0.3428, 0.1309, 0.6189], ["Ta", 0.6798, 0.2108, 0.8328], ["O", 0.9316, 0.3015, 0.9562], ["O", 0.921, 0.9688, 0.8119], ["Ta", 0.3467, 0.8012, 0.7385], ["Ta", 0.5194, 0.3387, 0.6431], ["O", 0.3726, 0.2373, 0.662], ["Ta", 0.1312, 0.0753, 0.9149], ["O", 0.741, 0.4473, 0.96], ["O", 0.5207, 0.9753, 0.92], ["O", 0.378, 0.6468, 0.7224], ["O", 0.7692, 0.0332, 0.7354], ["O", 0.9005, 0.5157, 0.5448], ["O", 0.2618, 0.3119, 0.8191], ["Ta", 0.737, 0.7233, 0.6604], ["O", 0.6164, 0.4458, 0.6128], ["O", 0.8759, 0.8857, 0.448], ["O", 0.7429, 0.0449, 0.9548], ["O", 0.0918, 0.6469, 0.7203], ["Ta", 0.626, 0.9044, 0.5201], ["O", 0.7316, 0.0243, 0.8754], ["O", 0.8469, 0.2234, 0.7087], ["O", 0.619, 0.0297, 0.557], ["Ta", 0.8529, 0.7873, 0.8137], ["O", 0.1426, 0.2181, 0.884], ["O", 0.518, 0.5551, 0.4741]]}, "structure_after_r2scan": {"lattice_angstrom": [[11.106, 0.0, 0.0], [0.0, 11.106, 0.0], [0.0, 0.0, 31.932]], "sites_fractional": [["Si", 0.9887, 0.978, 0.437], ["Ge", 0.2706, 0.2693, 0.4343], ["Si", 0.0351, 0.5143, 0.4331], ["Ge", 0.2298, 0.7337, 0.4336], ["Si", 0.5427, 0.0236, 0.4317], ["Ge", 0.7389, 0.242, 0.4306], ["Si", 0.4727, 0.48, 0.4364], ["Ge", 0.7695, 0.7795, 0.4294], ["Si", 0.1316, 0.3777, 0.3892], ["Ge", 0.3843, 0.1227, 0.3943], ["Si", 0.1197, 0.8747, 0.3916], ["Ge", 0.3815, 0.626, 0.3924], ["Si", 0.6151, 0.3787, 0.3924], ["Ge", 0.8919, 0.1292, 0.3936], ["Si", 0.6296, 0.8828, 0.3861], ["Ge", 0.882, 0.6194, 0.3942], ["Si", 0.0075, 0.2526, 0.3477], ["Ge", 0.2492, 0.0008, 0.3495], ["Si", 0.0008, 0.748, 0.3481], ["Ge", 0.2526, 0.5052, 0.3466], ["Si", 0.5022, 0.2493, 0.348], ["Ge", 0.7579, 0.0104, 0.3466], ["Si", 0.5035, 0.7512, 0.3478], ["Ge", 0.746, 0.501, 0.3493], ["Si", 0.1223, 0.125, 0.3043], ["Ge", 0.3778, 0.375, 0.3043], ["Si", 0.1223, 0.625, 0.3043], ["Ge", 0.3778, 0.875, 0.3043], ["Si", 0.6223, 0.125, 0.3043], ["Ge", 0.8778, 0.375, 0.3043], ["Si", 0.6223, 0.625, 0.3043], ["Ge", 0.8778, 0.875, 0.3043], ["Si", 0.0027, 0.0, 0.2609], ["Ge", 0.2472, 0.25, 0.2609], ["Si", 0.0027, 0.5, 0.2609], ["Ge", 0.2472, 0.75, 0.2609], ["Si", 0.5027, 0.0, 0.2609], ["Ge", 0.7472, 0.25, 0.2609], ["Si", 0.5027, 0.5, 0.2609], ["Ge", 0.7472, 0.75, 0.2609], ["Si", 0.1223, 0.375, 0.2174], ["Ge", 0.3778, 0.125, 0.2174], ["Si", 0.1223, 0.875, 0.2174], ["Ge", 0.3778, 0.625, 0.2174], ["Si", 0.6223, 0.375, 0.2174], ["Ge", 0.8778, 0.125, 0.2174], ["Si", 0.6223, 0.875, 0.2174], ["Ge", 0.8778, 0.625, 0.2174], ["Si", 0.0027, 0.25, 0.1739], ["Ge", 0.2472, 0.0, 0.1739], ["Si", 0.0027, 0.75, 0.1739], ["Ge", 0.2472, 0.5, 0.1739], ["Si", 0.5027, 0.25, 0.1739], ["Ge", 0.7472, 0.0, 0.1739], ["Si", 0.5027, 0.75, 0.1739], ["Ge", 0.7472, 0.5, 0.1739], ["Si", 0.1223, 0.125, 0.1304], ["Ge", 0.3778, 0.375, 0.1304], ["Si", 0.1223, 0.625, 0.1304], ["Ge", 0.3778, 0.875, 0.1304], ["Si", 0.6223, 0.125, 0.1304], ["Ge", 0.8778, 0.375, 0.1304], ["Si", 0.6223, 0.625, 0.1304], ["Ge", 0.8778, 0.875, 0.1304], ["Si", 0.0068, 0.0002, 0.0872], ["Ge", 0.2441, 0.2468, 0.0861], ["Si", 0.0027, 0.4993, 0.0847], ["Ge", 0.2441, 0.7473, 0.0868], ["Si", 0.5046, 0.0013, 0.0866], ["Ge", 0.7499, 0.2473, 0.0864], ["Si", 0.5011, 0.5, 0.089], ["Ge", 0.7515, 0.7464, 0.0866], ["Si", 0.114, 0.3645, 0.0406], ["Ge", 0.378, 0.1251, 0.0428], ["Si", 0.1198, 0.8722, 0.0424], ["Ge", 0.374, 0.6183, 0.0456], ["Si", 0.6182, 0.3747, 0.0464], ["Ge", 0.8912, 0.1292, 0.043], ["Si", 0.6184, 0.8662, 0.0445], ["Ge", 0.8804, 0.6243, 0.0394], ["Si", 0.0053, 0.2414, 0.9913], ["Ge", 0.2786, 0.9663, 0.0022], ["Si", 0.9858, 0.7696, 0.9969], ["Ge", 0.2688, 0.4693, 0.0038], ["Si", 0.4796, 0.2748, 0.0037], ["Ge", 0.774, 0.9764, 0.0094], ["Si", 0.4931, 0.7399, 0.0029], ["Ge", 0.7129, 0.5225, 0.0032], ["Ta", 0.9061, 0.088, 0.7736], ["O", 0.2165, 0.2033, 0.4821], ["Ta", 0.8355, 0.3893, 0.9121], ["O", 0.4613, 0.7216, 0.9503], ["Ta", 0.6144, 0.4986, 0.7296], ["O", 0.9496, 0.3328, 0.8678], ["O", 0.7806, 0.6417, 0.8169], ["O", 0.7872, 0.298, 0.48], ["O", 0.758, 0.439, 0.7587], ["O", 0.0686, 0.8419, 0.658], ["O", 0.4457, 0.5428, 0.8415], ["Ta", 0.1189, 0.5164, 0.7436], ["O", 0.2244, 0.461, 0.7013], ["Ta", 0.3428, 0.5496, 0.6722], ["O", 0.2491, 0.5395, 0.7819], ["O", 0.125, 0.6185, 0.4505], ["O", 0.5551, 0.1163, 0.7259], ["O", 0.1001, 0.1604, 0.9649], ["Ta", 0.2322, 0.8559, 0.6457], ["O", 0.5298, 0.1869, 0.8777], ["O", 0.0491, 0.7172, 0.955], ["Ta", 0.6928, 0.1575, 0.6977], ["O", 0.6253, 0.7868, 0.6413], ["O", 0.2451, 0.593, 0.5484], ["Ta", 0.5388, 0.8061, 0.91], ["O", 0.4877, 0.2285, 0.5922], ["Al", 0.5501, 0.9121, 0.6646], ["O", 0.883, 0.8703, 0.9808], ["O", 0.2654, 0.7901, 0.7894], ["O", 0.2076, 0.5246, 0.955], ["O", 0.6059, 0.692, 0.8704], ["O", 0.3918, 0.8698, 0.6752], ["O", 0.9879, 0.4252, 0.7174], ["O", 0.5868, 0.5952, 0.7774], ["O", 0.6979, 0.8091, 0.9332], ["O", 0.032, 0.0097, 0.5626], ["O", 0.726, 0.4493, 0.8659], ["O", 0.3749, 0.3813, 0.4524], ["O", 0.5155, 0.9551, 0.4762], ["Ta", 0.2022, 0.7393, 0.5388], ["O", 0.6782, 0.0184, 0.6621], ["O", 0.3717, 0.4425, 0.6284], ["O", 0.4501, 0.4251, 0.747], ["O", 0.6835, 0.5803, 0.5416], ["Ta", 0.6142, 0.1149, 0.9213], ["O", 0.7972, 0.2369, 0.8027], ["O", 0.6871, 0.867, 0.7991], ["O", 0.148, 0.4628, 0.8739], ["O", 0.8016, 0.9008, 0.5285], ["O", 0.6017, 0.112, 0.808], ["O", 0.9893, 0.4299, 0.4707], ["O", 0.709, 0.6155, 0.7], ["O", 0.0287, 0.7519, 0.5416], ["Ta", 0.7633, 0.4921, 0.5803], ["O", 0.9496, 0.5259, 0.9146], ["O", 0.0296, 0.4445, 0.7938], ["O", 0.6833, 0.7613, 0.4773], ["O", 0.0257, 0.2497, 0.5364], ["Ta", 0.1049, 0.5889, 0.9155], ["O", 0.1686, 0.7045, 0.8757], ["O", 0.8708, 0.802, 0.6974], ["O", 0.5549, 0.2064, 0.9668], ["O", 0.6267, 0.3345, 0.6985], ["O", 0.9809, 0.9994, 0.9152], ["Ta", 0.901, 0.3518, 0.761], ["Al", 0.6012, 0.1117, 0.6031], ["Al", 0.5953, 0.6561, 0.5068], ["O", 0.5641, 0.3715, 0.816], ["O", 0.9615, 0.7883, 0.7767], ["O", 0.6435, 0.1201, 0.4471], ["Ta", 0.1019, 0.3297, 0.8424], ["O", 0.2611, 0.7907, 0.4853], ["O", 0.8231, 0.5882, 0.6254], ["Ta", 0.5922, 0.9815, 0.7682], ["O", 0.2395, 0.0277, 0.6426], ["O", 0.7917, 0.3279, 0.5634], ["O", 0.7399, 0.2376, 0.8966], ["O", 0.2509, 0.1378, 0.5662], ["O", 0.2106, 0.8626, 0.7152], ["O", 0.1826, 0.9621, 0.8636], ["O", 0.6604, 0.22, 0.6388], ["O", 0.5164, 0.513, 0.6771], ["Ta", 0.9314, 0.8749, 0.5634], ["Ta", 0.0261, 0.834, 0.7191], ["O", 0.4086, 0.827, 0.8681], ["O", 0.8806, 0.8059, 0.8731], ["Ta", 0.3803, 0.4412, 0.7999], ["Ta", 0.1292, 0.1245, 0.5251], ["Ta", 0.2565, 0.8214, 0.8462], ["O", 0.0161, 0.221, 0.788], ["O", 0.5422, 0.7791, 0.5391], ["Ta", 0.6273, 0.561, 0.8353], ["O", 0.0068, 0.9972, 0.7372], ["O", 0.8602, 0.8261, 0.6122], ["Ta", 0.8247, 0.9152, 0.9153], ["O", 0.3805, 0.3665, 0.9839], ["O", 0.2462, 0.8388, 0.5853], ["O", 0.3939, 0.8595, 0.0044], ["O", 0.2503, 0.9842, 0.9466], ["O", 0.43, 0.9386, 0.779], ["O", 0.6085, 0.6394, 0.9985], ["O", 0.5658, 0.8707, 0.7201], ["Ta", 0.9045, 0.3581, 0.5177], ["O", 0.4783, 0.0183, 0.6237], ["O", 0.0539, 0.0244, 0.4798], ["O", 0.2703, 0.6794, 0.6469], ["Ta", 0.3516, 0.1364, 0.618], ["Ta", 0.6558, 0.2468, 0.8382], ["O", 0.9166, 0.3077, 0.9583], ["O", 0.8953, 0.9853, 0.8166], ["Ta", 0.3699, 0.8248, 0.736], ["Ta", 0.524, 0.3506, 0.6441], ["O", 0.3862, 0.2367, 0.6628], ["Ta", 0.1335, 0.0638, 0.9137], ["O", 0.7324, 0.4657, 0.9513], ["O", 0.52, 0.9728, 0.9261], ["O", 0.3886, 0.6644, 0.7224], ["O", 0.7582, 0.0386, 0.7444], ["O", 0.9104, 0.5079, 0.5444], ["O", 0.2701, 0.3218, 0.8153], ["Ta", 0.7705, 0.7228, 0.6574], ["O", 0.6191, 0.44, 0.6075], ["O", 0.8794, 0.8858, 0.4479], ["O", 0.7498, 0.0426, 0.9584], ["O", 0.0799, 0.6648, 0.7248], ["Ta", 0.6268, 0.9074, 0.5188], ["O", 0.723, 0.0056, 0.8826], ["O", 0.8524, 0.2251, 0.7218], ["O", 0.6236, 0.0329, 0.5566], ["Ta", 0.8372, 0.7993, 0.8154], ["O", 0.1506, 0.1999, 0.8784], ["O", 0.5238, 0.5565, 0.4749]]}, "definitions": "The barrier for holes is the channel's valence edge less the insulator's, and that for electrons is the insulator's conduction edge less the channel's. By our own rule, the glass's valence edge passes over one filled level for every 20 anions, which in oxides usually puts it 0.2 to 0.7 eV under the highest, and with nitrogen can put it further. Its conduction edge passes over up to as many empty levels that are spread over fewer than ten atoms.", "run_times": ["r²SCAN and HSE06 on the channel's crystal in our DFT code (8 atoms): 40 s on 16 vCPUs (AMD EPYC).", "melt, quench and vibrations of the glass with PET-MAD, 6 runs (102 atoms): 797 to 1,451 s each on 4 vCPUs (AMD EPYC, Intel Xeon).", "r²SCAN relaxation of the glass in our DFT code, 6 runs (102 atoms): 92 to 294 s each on 16 vCPUs (AMD EPYC).", "levels of the glass in our DFT code, once with HSE06 and twice with dielectric-dependent PBE0, 6 runs (102 atoms): 207 to 438 s each on 16 vCPUs (AMD EPYC, Intel Xeon).", "melt and quench of the insulator on the channel with PET-MAD, 10 runs (220 atoms): 564 to 1,310 s each on 16 vCPUs (AMD EPYC, Intel Xeon).", "r²SCAN relaxation of the stack in our DFT code, 10 runs (220 atoms): 150 to 591 s each on 16 vCPUs (AMD EPYC, Intel Xeon)."]}